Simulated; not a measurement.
{"formula": "CaVRh2", "space_group": "P4/mmm", "property": "magnetocrystalline anisotropy and orbital moments", "method": {"name": "r²SCAN with spin–orbit coupling, in the projected form, by second variation, summed by tetrahedra", "program": "dft", "known_error": "On 20 ferromagnetic metals in our tests, given their measured structures and orders, it had the measured easy direction for 16 and the anisotropy constant within a factor of two for 10, but another order can reverse its sign. r²SCAN has no unique form for spins that can tilt. On 60 random magnets with small cells, in the DFT code but with smearing, older PAW data and coarser k-meshes, the spin–orbit part in its multicollinear form, which we trust less, differed from the projected form's by a median of 21%, and had the other sign for 6. In the projected form, second variation came within 10% of self-consistent runs for 56 of the 58 of those that had both."}, "notes": ["The anisotropy is for 0 K, and includes the dipolar energy. We haven't tested the orbital moments against measurements.", "The remaining notes are on the crystal's structure and ground state.", "r²SCAN can give a metal moments that are too large, or that the real one lacks, and can choose the wrong order."], "values": {"anisotropy_constant_MJ_per_m3": 0.11, "anisotropy_energy_meV_per_magnetic_atom": 0.044, "easy_axis": "c", "direction_is_clear_of_the_k_point_error": true, "spin_magnetisation_T": 0.14, "orbital_moments_μB": {"spins along c": {"Ca": 0.0, "V": -0.02}, "spins along a": {"Ca": -0.002, "V": 0.015}}}, "structure": {"cell": {"a": 3.026, "c": 7.236}, "sites": [["Ca", "1a", 0, 0, 0], ["V", "1b", 0, 0, 0.5], ["Rh", "2h", 0.5, 0.5, 0.3047]], "relaxed_in": "r²SCAN", "starting_structure": "a calculated one from the Alexandria database"}, "ground_state": {"method": "r²SCAN", "program": "dft", "energy_above_hull_meV_per_atom": 48, "magnetic_order": "ferromagnetic"}, "notes_on_the_results": {"notes": ["Spin–orbit coupling is added to the collinear state by second variation. In r²SCAN the spin moments within atomic spheres are V 0.64 μB.", "The easy axis is c. Spins at right angles to it, along a, cost 0.044 meV per magnetic atom more, so K = 0.107 MJ/m³, to within about 0.029 from the k-points and how they are summed.", "In meV per magnetic atom, the energy along a less that along c is made of +0.0360 from spin–orbit coupling in second variation with smearing, +0.0116 from removing the smearing and −0.0033 from the dipolar fields between the atoms (without a sample's shape). Half the change in each element's spin–orbit energy is Ca −0.0025, V +0.0517, Rh −0.0054. That splits what two elements cause together equally between them, and would add up to the first part if second order were exact.", "Orbital moments are means over a site's atoms, projected on orthogonalised (Löwdin) atomic orbitals, in second variation, and positive where parallel to the atom's spin.", "The anisotropy field 2|K|/M would be 1.95 T and the hardness 2.65, but no field, magnetic hardness or energy product is given as a value where μ₀M is under 0.2 T.", "The dipolar part is summed over the spin density of the run without spin–orbit coupling. It leaves out each atom's field on itself, taking an atom to be all the points that lie nearest to it.", "In its projected form, r²SCAN sees the spin density only along the direction that is being tested, so a tilt of the spins away from that direction has no exchange field.", "The finest k-mesh has 4,608 points. The directions' energies are summed on it by tetrahedra, which have no smearing but converge more slowly with the k-mesh. The density, the spin and orbital moments and the elements' shares have a Gaussian smearing of 0.1 eV. The PAW data and the cutoff, of 495 eV, are the defaults of the DFT code."]}, "run_times": {"this_property": ["r²SCAN single point (4 atoms, 576 k-points, spin-polarised): 12 s on 4 vCPUs (Intel Xeon).", "NumPy and SciPy, dipolar sum over the spin density: 1 s on 4 vCPUs (Intel Xeon).", "r²SCAN single point with force-theorem magnetic anisotropy, continued from the converged state (4 atoms, 576 k-points, 4,608-point k-mesh for the non-self-consistent bands, spin-polarised): 79 s on 4 vCPUs (Intel Xeon).", "Together these used 6.1 vCPU-minutes."]}}